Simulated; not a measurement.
{"title": "Ordered monolayers of R–COOH (R = 1H,1H,2H,2H-perfluorodecyl) on bare monoclinic WO₃(001)", "method": "Plane-wave PAW DFT in VASP 6.6.1, at 0 K with no vibrations. rev-vdW-DF2 relaxed the structures, and r²SCAN+rVV10, optB88-vdW and BEEF-vdW are single points on those. The three vdW-DFs use VASP's recommended PAW datasets at 500 eV, and r²SCAN+rVV10 harder ones at 600 eV. The single points have real-space projectors, a dipole correction and on a metal a finer mesh of k-points than the relaxations. Smearing is Gaussian, of 0.15 eV on a metal and otherwise 0.03, and energies are extrapolated to none. At each density, rigid molecules with extended chains were packed from random starts, the learned potential PET-MAD-S with D3 relaxed and varied the best of those, and DFT relaxed the lowest few. The free molecule is the lowest of up to four conformers, with its chain extended. A second search on the potential began from the lowest arrangements of the heads and their protons that it had found with ethyl tails.", "known_errors": "This kind of calculation missed our marks against measured monolayers, each of which was compared at its measured density, or else at the one with the lowest energy per molecule. For 33 layers the change of work function was off by 0.5 to 0.6 eV (69 to 87%, by the functional), mostly too negative, which is about as poor as guessing one value. Only 8 of those were measured from a clean face, and there rev-vdW-DF2 was off by 0.4 eV (56%). The tilts of 22 were off by 23° (109%), mostly too large. The thicknesses of 13 were off by 18%, and the densities of 18 by 19%, both mostly too small. The energies are unchecked. A second, harder search of 55 random layers found a packing over 0.1 eV lower for 3 of them, by up to 0.3 eV (16%). It moved their changes of work function, which depend strongly on the packing, by about 0.14 eV (12%) on average, and by up to 1.6 eV. Finer k-points moved 16 layers' energies by at most 0.02 eV (0.3% on average). The layer is a perfect crystal with at most three molecules in its cell, on a flat face. So small a cell can space the heads unevenly, which overstates a layer's crowding. A real layer has disordered chains, domains and pinholes, and may rebuild the face, as thiolates do on Cu, Ag and Au by binding adatoms. The search started from the stated form of the head, with acidic protons free to move, so another form may be lower. No barrier to forming the layer, or to its falling apart, was calculated. The energies leave out the entropy that a gas loses on binding, and any solvent, so they don't by themselves say which density forms. ", "face": {"name": "bare monoclinic WO₃(001)", "made": "The slab was cut from the bulk crystal, with 4 layers of octahedra, of which the lowest 2 are held. Half of the outer W keep their upright O. Its back is bare and relaxed. It keeps the lattice constants of r²SCAN+rVV10, and was relaxed again in each layer's own cell.", "caveat": "The crystal's relaxed lattice is up to 2.5% from the measured one (Acta Cryst. B 25, 1420), and the slab's W planes lie 3 to 4% further apart than in that relaxed crystal."}, "molecule": {"formula": "C₁₁H₅F₁₇O₂", "smiles": "OC(=O)CCC(F)(F)C(F)(F)C(F)(F)C(F)(F)C(F)(F)C(F)(F)C(F)(F)C(F)(F)F", "R": "1H,1H,2H,2H-perfluorodecyl"}, "equation": "R–COOH → RCOO* + H*", "notation": "* marks what is on the face, and a negative energy is downhill from the clean face and the gas. The H* is on one of the face's anions. A tilt is from the face's normal, and the thickness runs from the clean face's highest atom to each molecule's highest, both other than H, and is averaged over the cell's molecules. The change of work function is that of the vacuum level over the face, against that under the slab. It leaves out band bending.", "layers": [{"molecules_per_nm²": 3.69, "area_per_molecule_Å²": 27.1, "molecules_in_the_cell": 2, "k_points": "2×2", "energy_of_the_equation_per_molecule_eV": {"rev-vdW-DF2": -1.99, "r²SCAN+rVV10": -2.26, "optB88-vdW": -2.63, "BEEF-vdW": -1.76}, "energy_per_area_in_rev-vdW-DF2_eV_per_nm²": -7.4, "change_of_work_function_eV": {"rev-vdW-DF2": -0.62, "r²SCAN+rVV10": -0.64, "optB88-vdW": -0.62, "BEEF-vdW": -0.59}, "tilt_of_each_tail_degrees": [23, 23], "thickness_Å": 13.2, "gauche_bonds_within_the_cell's_tails": 0, "each_molecule's_bonds_to_the_face_Å": ["O–W 2.21", "O–W 2.25"], "packings_relaxed_with_the_potential": 448, "DFT's_other_packings_above_it_eV_per_molecule": [0.01, 0.08], "doubts": ["Some of these results are doubtful; see the notes after them."], "notes_on_the_results": {"doubts": ["Protons moved as it relaxed. In each cell the molecules have given none to the face, where by the equation they give 2. The values are of the relaxed structure."]}}, {"molecules_per_nm²": 1.84, "area_per_molecule_Å²": 54.2, "molecules_in_the_cell": 1, "k_points": "2×2", "energy_of_the_equation_per_molecule_eV": {"rev-vdW-DF2": -1.95, "r²SCAN+rVV10": -2.22, "optB88-vdW": -2.51, "BEEF-vdW": -1.64}, "energy_per_area_in_rev-vdW-DF2_eV_per_nm²": -3.6, "change_of_work_function_eV": {"rev-vdW-DF2": -1.02, "r²SCAN+rVV10": -1.03, "optB88-vdW": -1.02, "BEEF-vdW": -1.02}, "tilt_of_each_tail_degrees": [63], "thickness_Å": 7.6, "gauche_bonds_within_the_cell's_tails": 0, "each_molecule's_bonds_to_the_face_Å": ["O–W 2.23"], "packings_relaxed_with_the_potential": 240, "DFT's_other_packings_above_it_eV_per_molecule": [0.04, 0.04], "doubts": ["Some of these results are doubtful; see the notes after them."], "notes_on_the_results": {"doubts": ["Protons moved as it relaxed. In each cell the molecules have given none to the face, where by the equation they give 1. The values are of the relaxed structure."]}}], "between_the_densities": {"molecules_per_nm²_with_the_lowest_energy_per_molecule": {"rev-vdW-DF2": 3.69, "r²SCAN+rVV10": 3.69, "optB88-vdW": 3.69, "BEEF-vdW": 3.69}, "one_density_is_within_0.05_eV_of_the_lowest_in_every_method": true, "energy_of_each_added_molecule_eV": {"from 1.84 to 3.69 per nm²": {"rev-vdW-DF2": -2.0, "r²SCAN+rVV10": -2.3, "optB88-vdW": -2.7, "BEEF-vdW": -1.9}}, "note": "An added molecule's energy is a small difference between two layers, which magnifies their errors several times."}, "structure_of_one_layer": {"molecules_per_nm²": 3.69, "cell_Å": [[5.187, 5.208, 0.0], [-5.229, 5.208, 0.0], [0.0, 0.0, 48.0]], "atoms_Å": ["O -0.80 6.32 1.00 held", "O -1.10 1.44 1.01 held", "O 2.88 4.85 2.70 held", "O -2.56 7.49 2.78 held", "O -4.86 5.13 2.78 held", "W 4.05 6.33 2.66 held", "W -1.08 6.26 2.66 held", "O -2.29 4.81 2.75 held", "O 0.05 7.77 3.19 held", "W -3.74 3.76 3.41 held", "W 1.56 3.66 3.41 held", "O 0.37 5.11 3.17 held", "O 2.63 7.51 3.17 held", "O 0.11 2.53 3.24 held", "O 4.07 5.95 4.96 held", "O -1.42 6.23 4.98 held", "O 1.92 3.69 5.10 held", "O -3.69 4.07 5.10 held", "O 0.40 7.39 6.67 held", "O -2.21 2.54 6.73 held", "O 0.05 4.71 6.72 held", "W -1.01 6.20 6.66 held", "W -1.07 1.10 6.66 held", "O 0.46 2.13 6.73 held", "O 2.63 5.15 7.22 held", "W 1.60 3.62 7.29 held", "W -3.71 3.69 7.29 held", "O -0.02 9.96 7.22 held", "O -2.19 7.70 7.23 held", "O -2.53 5.11 7.28 held", "O -0.68 6.24 8.86 held", "O -0.98 1.37 8.87 held", "O 1.51 8.45 9.00", "O 1.20 3.57 9.01", "O 3.13 4.64 10.55", "O -2.55 7.24 10.66", "O -4.63 5.12 10.64", "W 4.23 6.15 10.59", "W -1.03 6.17 10.59", "O -2.03 4.59 10.62", "O 0.02 7.73 11.13", "W 1.60 8.74 11.17", "W 1.59 3.59 11.16", "O 0.56 5.15 11.09", "O 2.68 7.22 11.13", "O 0.09 2.48 11.21", "O 4.23 5.75 12.77", "O -1.29 6.04 12.77", "O 2.00 3.60 12.88", "O -3.52 3.91 12.89", "O 0.62 7.19 14.42", "O -1.96 2.44 14.53", "O 0.15 4.53 14.65", "W -0.90 6.10 14.49", "W 4.30 6.12 14.49", "O 0.68 1.93 14.53", "O 2.74 5.07 15.05", "W 1.72 3.50 15.07", "W 1.67 8.72 15.07", "O 0.10 9.77 15.05", "O -1.95 7.64 14.94", "O -2.42 5.02 15.11", "O 1.69 8.25 16.77", "O 1.46 3.32 16.81", "O -0.54 6.23 16.67", "C -0.09 5.76 17.73", "O 1.01 6.23 18.27", "C -0.84 4.69 18.48", "C -0.13 4.22 19.74", "C -1.05 3.39 20.62", "F -1.46 2.23 19.96", "F -2.20 4.09 20.91", "C -0.34 2.97 21.94", "F 0.65 2.08 21.60", "F 0.25 4.09 22.46", "C -1.22 2.32 23.06", "F -2.23 3.19 23.37", "F -1.77 1.17 22.56", "C -0.44 1.98 24.39", "F 0.56 1.11 24.08", "F 0.11 3.14 24.86", "C -1.32 1.35 25.53", "F -2.33 2.23 25.83", "F -1.87 0.19 25.07", "C -0.53 1.04 26.85", "F 0.46 0.14 26.56", "F 0.04 2.19 27.31", "C -1.40 0.45 28.01", "F -2.39 1.33 28.33", "F -1.96 -0.72 27.60", "C -0.61 0.14 29.33", "F 0.40 -0.72 29.11", "F -1.47 -0.41 30.21", "F -0.11 1.28 29.87", "H -1.04 3.88 17.76", "H -1.82 5.14 18.71", "H 0.20 5.08 20.34", "H 0.76 3.62 19.50", "O -6.06 6.49 16.71", "C -5.47 5.92 17.67", "O -4.34 6.38 18.14", "C -6.07 4.72 18.34", "C -5.35 4.28 19.61", "C -6.24 3.44 20.50", "F -6.65 2.28 19.85", "F -7.40 4.13 20.80", "C -5.52 3.03 21.83", "F -4.53 2.14 21.48", "F -4.93 4.16 22.34", "C -6.41 2.39 22.95", "F -7.41 3.26 23.27", "F -6.96 1.24 22.44", "C -5.62 2.04 24.27", "F -4.63 1.16 23.97", "F -5.06 3.19 24.75", "C -6.51 1.42 25.42", "F -7.50 2.31 25.73", "F -7.07 0.27 24.96", "C -5.71 1.10 26.74", "F -4.72 0.21 26.45", "F -5.15 2.25 27.21", "C -6.58 0.49 27.89", "F -7.58 1.36 28.21", "F -7.14 -0.69 27.46", "C -5.81 0.18 29.22", "F -4.79 -0.68 29.00", "F -6.67 -0.39 30.09", "F -5.32 1.31 29.77", "H -6.10 3.92 17.57", "H -7.13 4.98 18.53", "H -5.04 5.16 20.20", "H -4.43 3.71 19.38", "H 1.36 7.00 17.68", "H 1.17 2.02 17.61"]}, "run_times": ["rev-vdW-DF2 relaxation of a molecule in VASP, with the learned potential PET-MAD-S choosing the steps, 2 runs (35 atoms): 858 to 1,319 s each on 32 vCPUs (AMD EPYC).", "single points of a molecule in VASP, in rev-vdW-DF2, optB88-vdW, BEEF-vdW (35 atoms): 770 s on 32 vCPUs (Intel Xeon).", "single points of a molecule in VASP, in r²SCAN+rVV10 (35 atoms): 726 s on 32 vCPUs (AMD EPYC).", "search over packings with the learned potential PET-MAD-S and D3, 6 runs (86 to 134 atoms): 781 to 2,180 s each on 32 vCPUs (AMD EPYC, Intel Xeon).", "rev-vdW-DF2 relaxation in VASP, with the learned potential PET-MAD-S choosing the steps, 9 runs (64 to 134 atoms): 928 to 7,157 s each on 32 vCPUs (AMD EPYC, Intel Xeon).", "single points in VASP, in rev-vdW-DF2, optB88-vdW, BEEF-vdW, 3 runs (64 to 134 atoms): 596 to 1,137 s each on 32 vCPUs (AMD EPYC, Intel Xeon).", "single points in VASP, in r²SCAN+rVV10, 3 runs (64 to 134 atoms): 817 to 2,092 s each on 32 vCPUs (AMD EPYC, Intel Xeon).", "single points in VASP, in rev-vdW-DF2, with spin, 2 runs (99 to 134 atoms): 762 to 789 s each on 32 vCPUs (AMD EPYC).", "search over packings with the learned potential PET-MAD-S and D3, 6 runs (75 to 99 atoms): 401 to 907 s each on 16 vCPUs (AMD EPYC, Intel Xeon)."]}